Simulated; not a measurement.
{"formula": "BaIn2Sn6", "space_group": "Immm", "property": "plasma frequency and Fermi velocity", "method": {"name": "r²SCAN", "program": "The DFT code and BoltzTraP2 26.3.1", "known_error": "In our tests on 28 metals, its plasma frequencies missed the measured ones by 13% in the median and were mostly too high, most of all in the magnets Fe and FeSn, at 1.7 and 2.6 times the measured."}, "notes": ["BoltzTraP2 interpolated the bands from 2189 irreducible k-points. The sums over the Fermi surface are at 300 K, without spin–orbit coupling. The plasma frequency is Drude's, unscreened. All electrons are taken to have one mean free path λ, which isn't calculated. Correlations that make electrons heavier are left out.", "The remaining notes are on the crystal's structure and ground state.", "r²SCAN puts grey tin, the reference for Sn, about 0.1 eV per atom too far below white tin, the metal (against the real difference in Mehl et al., arXiv:2010.07168). So a metal's formation energy can be about 0.1 eV too high for each Sn atom, as our fit to measured intermetallics also finds, with a wide scatter. That changes its energy above the hull only where elemental Sn is a competing phase."], "structure": {"cell": {"a": 4.8, "b": 7.871, "c": 15.32}, "sites": [["Ba", "2a", 0, 0, 0], ["In", "4j", 0.5, 0, 0.391], ["Sn", "4h", 0, 0.1826, 0.5], ["Sn", "8l", 0, 0.3077, 0.3007]], "relaxed_in": "r²SCAN", "starting_structure": "a calculated one from the Alexandria database"}, "values": {"plasma_frequency_eV": 4.33, "rms_fermi_velocity_1e5_m_per_s": 7.36, "resistivity_times_mean_free_path_1e-16_ohm_m2": 20.9, "lowest_plasma_frequency_eV": 3.14, "highest_plasma_frequency_eV": 5.48, "resistivity_times_mean_free_path_along_best_axis_1e-16_ohm_m2": 14.0, "resistivity_times_mean_free_path_along_worst_axis_1e-16_ohm_m2": 36.7}, "ground_state": {"method": "r²SCAN", "program": "dft", "energy_above_hull_meV_per_atom": 158, "magnetic_order": "none"}, "notes_on_the_results": {"notes": ["The plasma frequency is 5.48 eV along c, 4.03 along a and 3.14 along b, with a root mean square of 4.33. On their own k-mesh, these sums have 0.42 states per eV and atom at the Fermi level.", "The resistivity times λ is 14.0 × 10⁻¹⁶ Ω m² along c, 22.3 along a and 36.7 along b, with a harmonic mean of 20.9."]}, "run_times": {"this_property": ["r²SCAN single point with band energies (9 atoms, 160 k-points, bands at 51 k-points): 37 s on 4 vCPUs (Intel Xeon).", "r²SCAN single point with band energies, 8 runs (9 atoms, 160 k-points): from 14 s (bands at 130 k-points) to 60 s (bands at 2,189 k-points) on 16 vCPUs, summing to 3.5 min.", "BoltzTraP2, band interpolation and Boltzmann transport, 5 runs (9 atoms, 5 bands): from 7 s (51 irreducible k-points) to 32 s (2,189 irreducible k-points) on 4 vCPUs, summing to 64 s.", "Together these used 62 vCPU-minutes."]}}